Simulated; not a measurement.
{"formula": "La3SnO6", "space_group": "Cmc2_1", "property": "relaxed structure and formation energy", "method": {"name": "r²SCAN", "program": "dft", "known_error": "On oxides and halides in our tests, it missed measured formation enthalpies by 0.07 eV per atom and volumes by 1% on average. Its competing phases and elements may have used any of our builds. Put on one zero, their energies agreed within 0.13 meV per atom in nine of ten, but about one magnetic run in fifty ended in another state."}, "notes": ["A learned potential took the relaxation's first steps, and DFT finished it. No distortion of lower symmetry was looked for, except any that an order of spins or orbitals brings, so the crystal may be unstable against one.", "The values with spin–orbit coupling rest on a further run, with no atom moved. All the others leave it out.", "The hull is built from a list of measured and predicted phases of these elements, in the same method. Most of those were relaxed by a learned potential and then loosely by DFT, which in a few left the potential's cell as it was.", "A label such as La1 counts that element's sites, in the structure's order.", "The formation energy is relative to double hcp La, grey Sn and O₂ molecules.", "Our list of phases has no other structure of this formula, so none was compared."], "caution": "Some of these results are doubtful; see the notes after them.", "structure": {"cell": {"a": 9.49, "b": 11.815, "c": 5.884}, "sites": [["La", "4a", 0, 0.1029, 0], ["La", "8b", 0.1983, 0.3914, 0.0483], ["Sn", "4a", 0, 0.335, 0.5611], ["O", "4a", 0, 0.273, 0.2232], ["O", "4a", 0, 0.4793, 0.7962], ["O", "8b", 0.1515, 0.2461, 0.7365], ["O", "8b", 0.1596, 0.0117, 0.2748]], "relaxed_in": "r²SCAN", "before_relaxation": {"source": "a calculated one from the Alexandria database", "space_group": "Cmc2_1", "cell": {"a": 9.541, "b": 11.868, "c": 5.911}, "sites": [["La", "4a", 0, 0.1025, 0], ["La", "8b", 0.1993, 0.3909, 0.047], ["Sn", "4a", 0, 0.3356, 0.5612], ["O", "4a", 0, 0.2739, 0.218], ["O", "4a", 0, 0.4802, 0.8029], ["O", "8b", 0.1533, 0.2454, 0.7384], ["O", "8b", 0.1593, 0.0115, 0.2742]]}}, "values": {"formation_energy_eV_per_atom": -3.114, "energy_above_hull_meV_per_atom": 118, "cohesive_energy_eV_per_atom": 6.32, "band_gap_eV": 0.0, "states_at_fermi_level_per_eV_per_atom": 0.08, "unenhanced_sommerfeld_coefficient_mJ_per_K2_per_mol_of_atoms": 0.18, "density_g_per_cm3": 6.36, "volume_Å3_per_atom": 16.49, "magnetic_order": "none", "formation_energy_with_spin_orbit_eV_per_atom": -3.113, "band_gap_with_spin_orbit_eV": 0.0, "states_at_fermi_level_with_spin_orbit_per_eV_per_atom": 0.08, "dimensions_of_bonding": 3, "is_polar": true, "nearest_neighbours_Å": {"Sn–O": 2.06, "La–O": 2.37}, "neighbours": {"La1 and La2": "7 O at 2.37 to 2.83 Å", "Sn": "5 O (4 at 2.06 to 2.20 and 1 at 2.69 Å)", "O1 and O3": "1 Sn at 2.06 to 2.12 Å and 3 La at 2.40 to 2.71 Å", "O2": "2 Sn at 2.20 and 2.69 Å and 4 La (2 at 2.61 and 2 at 2.83 Å)", "O4": "4 La at 2.37 to 2.46 Å"}, "shortest_distances_of_other_pairs_Å": {"La–Sn": 3.49, "La–La": 3.76}, "lowest_mixture_of_other_formulas": [{"formula": "La2O3", "space_group": "P-3m1", "share_of_atoms": 0.562, "formation_energy_eV_per_atom": -3.683, "structure_is_from": "the Materials Project"}, {"formula": "La2Sn2O7", "space_group": "Fd-3m", "share_of_atoms": 0.412, "formation_energy_eV_per_atom": -2.813, "structure_is_from": "the Materials Project"}, {"formula": "Sn", "share_of_atoms": 0.025}], "energy_above_that_mixture_meV_per_atom": 118}, "notes_on_the_results": {"notes": ["The states at the Fermi level are averaged over about 0.1 eV. Its bands overlap so little that this average may be what gives it most of them, so they and the Sommerfeld coefficient are only rough.", "Through its 7 O, La1 shares edges with 8 La and 1 Sn, and corners with 2 La and 1 Sn. Through its 7 O, La2 shares a face with 1 La, edges with 5 La and 3 Sn, and corners with 5 La and 1 Sn. Through its 5 O, Sn shares edges with 7 La, and corners with 3 La and 2 Sn (Sn–O–Sn 176°).", "No lower state came from starting with parallel spins.", "Any gap is under 0.05 eV, as the valence and conduction bands touch or nearly do.", "With spin–orbit coupling it has no gap, as the valence and conduction bands touch. Without it there is none, as they touch.", "Its bands, in r²SCAN, touch or overlap only slightly, and that functional can close a real gap."]}, "run_times": {"relaxation_and_ground_state": ["The learned potential PET-MAD, first guess at the structure, which DFT may not use (20 atoms): 11 s on 4 vCPUs (Intel Xeon).", "r²SCAN single point, 4 runs (20 atoms): from 18 s (54 k-points, light settings) to 45 s (54 k-points, spin-polarised, light settings) on 4 vCPUs (AMD EPYC), summing to 2.1 min.", "r²SCAN single point (20 atoms, 288 k-points): 26 s on 16 vCPUs (AMD EPYC).", "r²SCAN relaxation (20 atoms, 120 k-points, 6 steps): 27 s on 16 vCPUs (AMD EPYC).", "r²SCAN single point with band energies, 4 runs (20 atoms, 180 k-points): from 19 s (bands at 7 k-points) to 85 s (bands at 369 k-points) on 16 vCPUs (AMD EPYC), summing to 2.9 min.", "r²SCAN single point with density of states (20 atoms, 54 k-points, 432-point k-mesh for the density of states): 31 s on 16 vCPUs (AMD EPYC).", "r²SCAN+SOC single point with density of states (20 atoms, 54 k-points, 432-point k-mesh for the density of states): 1.7 min on 16 vCPUs (AMD EPYC).", "r²SCAN+SOC single point with band energies (20 atoms, 54 k-points, bands at 11 k-points): 43 s on 16 vCPUs (AMD EPYC).", "Together these used 1.9 vCPU-hours."]}}